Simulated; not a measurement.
{"material": "In(101) on SiC(110) (zinc blende structure)", "family": "metal films on covalent crystals", "design": {"metal": "In(101)", "substrate": "SiC(110)"}, "interface": "In(101) on SiC(110) (zinc blende structure)", "metal_structure": "body-centred tetragonal", "model": "A clean film on a clean face, at 0 K. It is strained to a common cell with at least six of its atoms to a layer, and never to a smaller one or a multiple of that, even where the two lattices match, so it usually meets the face at many different sites. The work of adhesion is the work to part them, or twice the metal's surface energy if that is less. The contact angle follows from it by the Young–Dupré equation.", "method": "r²SCAN+rVV10 with PAW at 450 eV, in the DFT code. The learned potential PET-MAD searched for the face's reconstruction and the film's placing, and DFT relaxed the lowest that it found, with the ceramic's lower half held and the film's outer layers rigid. There is no dipole correction. Each material's crystal and surface energy, and an insulator's band edges, were calculated once beforehand, and aren't among this design's timed runs.", "check_against_measurements": {"summary": "This method failed its check. The work of adhesion was compared with published wetting, mostly read at second hand. Nearly all is of liquid drops, whose works were divided by 0.78, the median ratio of the liquids' measured tensions to the calculated surface energies. On 27 pairs, changes were 0.65 J/m² off, where 0.45 was allowed and predicting none gives 0.61, and the values were 0.7 J/m² too high on average, perhaps because the measured faces were oxidised. Changes of metal on one crystal were 0.44 off, against 0.70, and changes of crystal 0.92, against 0.36. The angle was not scored, and the height and the barrier are unchecked. Only six of the listed crystals were compared, and no film of Sb, Bi or a compound.", "properties": {}}, "warnings": ["A barrier below about 1 eV may be no barrier at all, since r²SCAN's Fermi level stops near its own conduction edge, which lies up to 0.8 eV below HSE06's."], "caution": "Some of these results are doubtful; see the notes after them.", "work_of_adhesion_J_per_m2": 1.03, "work_to_part_J_per_m2": 1.77, "work_to_part_before_sides_relax_J_per_m2": 2.9, "work_to_part_by_PET_MAD_J_per_m2": 1.5, "given_back_as_sides_relax_J_per_m2": {"film": 0.51, "ceramic": 0.62}, "contact_angle_degrees": 0, "metal_surface_energy_J_per_m2": 0.52, "ceramic_surface_energy_mean_of_both_faces_J_per_m2": 3.4, "first_layer_above_highest_ceramic_atom_angstrom": 2.26, "first_layer_to_nearest_ceramic_atom": {"In–C": {"least_angstrom": 2.27, "mean_angstrom": 2.74, "film_atoms": 11, "film_atoms_near_the_least": 8, "near_means_within_angstrom": 0.35}, "In–Si": {"least_angstrom": 2.88, "mean_angstrom": 3.22, "film_atoms": 11, "film_atoms_near_the_least": 8, "near_means_within_angstrom": 0.35}}, "in_the_top_angstrom_of_a_cell_of_the_bare_face": "1 C and 1 Si", "area_angstrom2": 107.1, "film_principal_strains": [0.0291, -0.0038], "angle_as_laid_between_film_shortest_in_plane_bond_and_face_shortest_repeat_degrees": 46.7, "k_mesh": [3, 2, 1], "electron_barrier_with_HSE06_edges_eV": 0.63, "ceramic_HSE06_gap_on_its_mesh_eV": 2.22, "barrier_range_over_the_middle_atoms_eV": 0.19, "barrier_definition": "The bulk's HSE06 conduction edge, lined up on the electrostatic potential at the slab's middle atoms, less the slab's r²SCAN+rVV10 Fermi level. The range is the span of those atoms' line-ups. That span is between single sites of a thin, relaxed slab, and isn't the mean's error. In 173 test designs the innermost atoms alone moved the mean by at most about 0.25 eV.", "bulk_HSE06_and_r2SCAN_edges_seconds_on_16_CPUs": 9, "structure_relaxed_by_PET_MAD": {"cell_angstrom": [[0.0, 8.703, 0.0], [-12.308, 0.0, 0.0], [0.0, 0.0, 29.53]], "elements": ["C", "C", "C", "C", "C", "C", "C", "C", "Si", "Si", "Si", "Si", "Si", "Si", "Si", "Si", "C", "C", "C", "C", "C", "C", "C", "C", "Si", "Si", "Si", "Si", "Si", "Si", "Si", "Si", "C", "C", "C", "C", "C", "C", "C", "C", "Si", "Si", "Si", "Si", "Si", "Si", "Si", "Si", "C", "C", "C", "C", "C", "C", "C", "C", "Si", "Si", "Si", "Si", "Si", "Si", "Si", "Si", "C", "C", "C", "C", "C", "C", "C", "C", "Si", "Si", "Si", "Si", "Si", "Si", "Si", "Si", "C", "C", "C", "C", "C", "C", "C", "C", "Si", "Si", "Si", "Si", "Si", "Si", "Si", "Si", "In", "In", "In", "In", "In", "In", "In", "In", "In", "In", "In", "In", "In", "In", "In", "In", "In", "In", "In", "In", "In", "In", "In", "In", "In", "In", "In", "In", "In", "In", "In", "In", "In", "In", "In", "In", "In", "In", "In", "In", "In", "In", "In", "In"], "positions_angstrom": [[-7.686, 3.303, 5.5], [-7.686, 7.654, 5.5], [-4.609, 3.303, 5.5], [-4.609, 7.654, 5.5], [-1.532, 3.303, 5.5], [-1.532, 7.654, 5.5], [-10.763, 3.303, 5.5], [-10.763, 7.654, 5.5], [-9.224, 8.504, 5.724], [-9.224, 4.153, 5.724], [-6.147, 8.504, 5.724], [-6.147, 4.153, 5.724], [-3.07, 8.504, 5.724], [-3.07, 4.153, 5.724], [-12.301, 8.504, 5.724], [-12.301, 4.153, 5.724], [-9.228, 1.123, 7.006], [-9.228, 5.474, 7.006], [-6.15, 1.123, 7.006], [-6.15, 5.474, 7.006], [-3.073, 1.123, 7.006], [-3.073, 5.474, 7.006], [-12.304, 1.123, 7.006], [-12.304, 5.474, 7.006], [-7.689, 2.186, 6.974], [-7.689, 6.537, 6.974], [-4.612, 2.186, 6.974], [-4.612, 6.537, 6.974], [-1.535, 2.186, 6.974], [-1.535, 6.537, 6.974], [-10.766, 2.186, 6.974], [-10.766, 6.537, 6.974], [-7.693, 3.264, 8.569], [-7.693, 7.615, 8.569], [-4.616, 3.264, 8.569], [-4.616, 7.615, 8.569], [-1.539, 3.264, 8.569], [-1.539, 7.615, 8.569], [-10.77, 3.264, 8.569], [-10.77, 7.615, 8.569], [-9.231, 0.0, 8.569], [-9.231, 4.352, 8.569], [-6.154, 0.0, 8.569], [-6.154, 4.352, 8.569], [-3.077, 0.0, 8.569], [-3.077, 4.352, 8.569], [0.0, 0.0, 8.569], [0.0, 4.352, 8.569], [-9.231, 1.091, 10.097], [-9.233, 5.441, 10.097], [-6.153, 1.089, 10.098], [-6.154, 5.442, 10.101], [-3.076, 1.089, 10.102], [-3.076, 5.443, 10.102], [-0.001, 1.088, 10.107], [-0.001, 5.44, 10.108], [-7.69, 2.175, 10.103], [-7.693, 6.525, 10.102], [-4.615, 2.175, 10.104], [-4.615, 6.527, 10.104], [-1.538, 2.175, 10.106], [-1.537, 6.528, 10.107], [-10.771, 2.174, 10.104], [-10.771, 6.526, 10.105], [-7.691, 3.271, 11.646], [-7.693, 7.62, 11.645], [-4.617, 3.273, 11.649], [-4.616, 7.623, 11.652], [-1.539, 3.269, 11.652], [-1.536, 7.622, 11.661], [-10.771, 3.267, 11.651], [-10.772, 7.621, 11.652], [-9.231, 0.004, 11.643], [-9.23, 4.351, 11.644], [-6.157, 0.005, 11.65], [-6.154, 4.361, 11.655], [-3.078, 0.008, 11.656], [-3.077, 4.354, 11.652], [-12.306, 0.008, 11.666], [-12.308, 4.353, 11.661], [-9.234, 1.096, 13.165], [-9.226, 5.438, 13.157], [-6.165, 1.101, 13.164], [-6.152, 5.458, 13.184], [-3.088, 1.104, 13.173], [-3.077, 5.448, 13.178], [-12.312, 1.109, 13.2], [-12.301, 5.444, 13.203], [-7.696, 2.134, 13.155], [-7.696, 6.474, 13.146], [-4.63, 2.131, 13.154], [-4.613, 6.479, 13.154], [-1.548, 2.136, 13.164], [-1.535, 6.473, 13.16], [-10.762, 2.131, 13.159], [-10.756, 6.471, 13.151], [-12.23, 12.635, 14.973], [-7.675, 10.002, 16.967], [-3.216, 10.369, 17.102], [-12.319, 8.317, 14.971], [-9.213, 8.268, 14.854], [-6.176, 8.352, 14.951], [-3.168, 8.334, 14.955], [-14.258, 6.174, 16.83], [-9.174, 12.671, 14.934], [-6.057, 12.656, 14.945], [-2.977, 12.648, 14.948], [-9.819, 11.12, 18.798], [-5.635, 10.835, 18.89], [-1.116, 8.645, 18.746], [-10.543, 8.36, 17.581], [-7.54, 7.539, 18.728], [-4.329, 7.601, 18.625], [-11.866, 5.728, 18.696], [-9.115, 5.12, 17.635], [-6.013, 5.045, 17.673], [-3.246, 12.975, 18.867], [-12.683, 11.563, 17.787], [-10.478, 12.678, 21.331], [-7.121, 11.887, 21.331], [-3.764, 11.095, 21.331], [-12.716, 10.304, 21.331], [-9.359, 9.513, 21.331], [-6.002, 8.722, 21.331], [-2.645, 7.931, 21.331], [-11.597, 7.139, 21.331], [-8.24, 6.348, 21.331], [-4.883, 5.557, 21.331], [-13.835, 13.469, 21.331], [-10.706, 10.704, 24.03], [-7.349, 9.912, 24.03], [-3.992, 9.121, 24.03], [-12.944, 8.33, 24.03], [-9.587, 7.539, 24.03], [-6.23, 6.748, 24.03], [-2.873, 5.956, 24.03], [-11.825, 5.165, 24.03], [-8.468, 13.077, 24.03], [-5.111, 12.286, 24.03], [-14.063, 11.495, 24.03]]}, "structure_relaxed_by_DFT": {"cell_angstrom": [[0.0, 8.703, 0.0], [-12.308, 0.0, 0.0], [0.0, 0.0, 29.53]], "elements": ["C", "C", "C", "C", "C", "C", "C", "C", "Si", "Si", "Si", "Si", "Si", "Si", "Si", "Si", "C", "C", "C", "C", "C", "C", "C", "C", "Si", "Si", "Si", "Si", "Si", "Si", "Si", "Si", "C", "C", "C", "C", "C", "C", "C", "C", "Si", "Si", "Si", "Si", "Si", "Si", "Si", "Si", "C", "C", "C", "C", "C", "C", "C", "C", "Si", "Si", "Si", "Si", "Si", "Si", "Si", "Si", "C", "C", "C", "C", "C", "C", "C", "C", "Si", "Si", "Si", "Si", "Si", "Si", "Si", "Si", "C", "C", "C", "C", "C", "C", "C", "C", "Si", "Si", "Si", "Si", "Si", "Si", "Si", "Si", "In", "In", "In", "In", "In", "In", "In", "In", "In", "In", "In", "In", "In", "In", "In", "In", "In", "In", "In", "In", "In", "In", "In", "In", "In", "In", "In", "In", "In", "In", "In", "In", "In", "In", "In", "In", "In", "In", "In", "In", "In", "In", "In", "In"], "positions_angstrom": [[-7.686, 3.303, 5.5], [-7.686, 7.654, 5.5], [-4.609, 3.303, 5.5], [-4.609, 7.654, 5.5], [-1.532, 3.303, 5.5], [-1.532, 7.654, 5.5], [-10.763, 3.303, 5.5], [-10.763, 7.654, 5.5], [-9.224, 8.504, 5.724], [-9.224, 4.153, 5.724], [-6.147, 8.504, 5.724], [-6.147, 4.153, 5.724], [-3.07, 8.504, 5.724], [-3.07, 4.153, 5.724], [-12.301, 8.504, 5.724], [-12.301, 4.153, 5.724], [-9.228, 1.123, 7.006], [-9.228, 5.474, 7.006], [-6.15, 1.123, 7.006], [-6.15, 5.474, 7.006], [-3.073, 1.123, 7.006], [-3.073, 5.474, 7.006], [-12.304, 1.123, 7.006], [-12.304, 5.474, 7.006], [-7.689, 2.186, 6.974], [-7.689, 6.537, 6.974], [-4.612, 2.186, 6.974], [-4.612, 6.537, 6.974], [-1.535, 2.186, 6.974], [-1.535, 6.537, 6.974], [-10.766, 2.186, 6.974], [-10.766, 6.537, 6.974], [-7.693, 3.264, 8.569], [-7.693, 7.615, 8.569], [-4.616, 3.264, 8.569], [-4.616, 7.615, 8.569], [-1.539, 3.264, 8.569], [-1.539, 7.615, 8.569], [-10.77, 3.264, 8.569], [-10.77, 7.615, 8.569], [-9.231, 0.0, 8.569], [-9.231, 4.352, 8.569], [-6.154, 0.0, 8.569], [-6.154, 4.352, 8.569], [-3.077, 0.0, 8.569], [-3.077, 4.352, 8.569], [0.0, 0.0, 8.569], [0.0, 4.352, 8.569], [-9.231, 1.098, 10.095], [-9.233, 5.448, 10.093], [-6.152, 1.094, 10.096], [-6.154, 5.449, 10.097], [-3.075, 1.096, 10.1], [-3.076, 5.449, 10.101], [-0.0, 1.095, 10.107], [-0.001, 5.447, 10.107], [-7.69, 2.182, 10.102], [-7.694, 6.534, 10.101], [-4.615, 2.182, 10.104], [-4.615, 6.534, 10.103], [-1.537, 2.184, 10.108], [-1.536, 6.536, 10.109], [-10.771, 2.183, 10.106], [-10.771, 6.537, 10.107], [-7.689, 3.276, 11.644], [-7.694, 7.622, 11.641], [-4.616, 3.277, 11.649], [-4.614, 7.626, 11.649], [-1.538, 3.272, 11.653], [-1.536, 7.631, 11.663], [-10.77, 3.273, 11.649], [-10.772, 7.627, 11.65], [-9.231, 0.007, 11.638], [-9.229, 4.357, 11.637], [-6.159, 0.005, 11.644], [-6.154, 4.366, 11.648], [-3.079, 0.011, 11.652], [-3.075, 4.355, 11.648], [-12.304, 0.017, 11.669], [-12.307, 4.356, 11.66], [-9.23, 1.099, 13.161], [-9.224, 5.438, 13.15], [-6.164, 1.094, 13.164], [-6.15, 5.465, 13.177], [-3.09, 1.103, 13.174], [-3.073, 5.444, 13.18], [-12.308, 1.123, 13.208], [-12.299, 5.447, 13.205], [-7.694, 2.137, 13.155], [-7.698, 6.488, 13.16], [-4.638, 2.136, 13.158], [-4.608, 6.483, 13.152], [-1.552, 2.154, 13.189], [-1.533, 6.475, 13.161], [-10.755, 2.148, 13.172], [-10.752, 6.491, 13.173], [-12.277, 12.681, 14.987], [-7.685, 9.981, 16.905], [-3.151, 10.317, 17.075], [-12.29, 8.361, 14.977], [-9.219, 8.276, 14.838], [-6.175, 8.358, 14.944], [-3.157, 8.344, 14.922], [-14.326, 6.155, 16.792], [-9.213, 12.685, 14.893], [-6.09, 12.693, 14.915], [-3.012, 12.662, 14.945], [-9.709, 11.176, 18.77], [-5.62, 10.779, 18.821], [-1.112, 8.607, 18.685], [-10.494, 8.437, 17.557], [-7.502, 7.492, 18.664], [-4.327, 7.559, 18.587], [-11.9, 5.793, 18.609], [-9.173, 5.177, 17.509], [-6.017, 4.969, 17.654], [-3.239, 12.893, 18.789], [-12.608, 11.564, 17.827], [-10.476, 12.683, 21.28], [-7.119, 11.892, 21.28], [-3.763, 11.1, 21.28], [-12.714, 10.309, 21.28], [-9.357, 9.518, 21.28], [-6.0, 8.727, 21.28], [-2.644, 7.936, 21.28], [-11.595, 7.144, 21.28], [-8.238, 6.353, 21.28], [-4.882, 5.562, 21.28], [-13.833, 13.474, 21.28], [-10.704, 10.709, 23.979], [-7.347, 9.918, 23.979], [-3.991, 9.126, 23.979], [-12.942, 8.335, 23.979], [-9.585, 7.544, 23.979], [-6.228, 6.753, 23.979], [-2.872, 5.961, 23.979], [-11.823, 5.17, 23.979], [-8.466, 13.082, 23.979], [-5.11, 12.291, 23.979], [-14.061, 11.5, 23.979]]}, "work_of_adhesion_is_capped": "The calculated work to part is larger than the metal's own work of cohesion, so the work of adhesion is the latter. The work to part is the interface's, and a margin of under about 0.1 J/m² doesn't settle which would break first.", "notes_on_the_results": {"warnings": ["The first layer's atoms have moved sideways against one another by 1.3 Å in rms, so that layer has turned or rearranged under the rest of the film, and the results are for that structure. In PET-MAD this placing takes 1.50 J/m² to part, against a median of 1.51 for all 16.", "Relaxed from where they part, the two sides would give 1.91 J/m². The work to part is less, since a side lies lower when it's relaxed as it was first made."]}, "run_times": ["search of a film's placings with PET-MAD (140 atoms): 154 s on 16 vCPUs (Intel Xeon).", "r²SCAN+rVV10 relaxation of a slab, 6 runs (44 to 140 atoms): 74 to 755 s each on 16 vCPUs (AMD EPYC, Intel Xeon).", "r²SCAN+rVV10 levels of a slab (140 atoms): 69 s on 16 vCPUs (AMD EPYC)."]}